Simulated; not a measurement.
{"formula": "SnN2Se2", "space_group": "C2/m", "property": "effective masses", "method": {"name": "r²SCAN+rVV10 without spin–orbit coupling or phonons, as the bare bands' conductivity masses, averaged over each edge's carriers at 300 K", "program": "The DFT code and BoltzTraP2 26.3.1", "known_error": "In our tests against HSE06 with spin–orbit coupling, r²SCAN's mean masses were 8% off for the electrons of 12 semiconductors and 13% off for the holes of nine, which were mostly too light."}, "notes": ["The layers lie in the ab plane.", "A carrier's mass is the harmonic mean over directions.", "The distance to the next band is the least at one k-point, among the states within 0.1 eV of the edge.", "Spin–orbit coupling on its heavy atoms can change the masses markedly.", "Values are capped at 50 mₑ. A heavier mass is only rough, and the interpolation's noise can make it far too light.", "Coordinates of k are in the reciprocal axes of the conventional cell."], "caution": "The crystal's structure or ground state is in some doubt; see the notes after the results.", "values": {"electron_mass_mₑ": 0.48, "electron_masses_by_direction_mₑ": {"along a": 0.29, "along b": 0.37, "normal to the ab plane": 8.6}, "electron_mass_within_layers_mₑ": 0.33, "electron_density_of_states_mass_mₑ": 1.5, "effective_density_of_conduction_states_at_300_K_per_cm3": 4.8e+19, "conduction_bottom_at": "zone-boundary point k = (0.5, 0.5, 0)", "distance_to_the_next_conduction_band_eV": 2.53, "hole_mass_mₑ": 0.64, "hole_masses_by_direction_mₑ": {"along b": 0.42, "along a": 0.44, "normal to the ab plane": "over 50"}, "hole_mass_within_layers_mₑ": 0.43, "hole_density_of_states_mass_mₑ": 5.8, "effective_density_of_valence_states_at_300_K_per_cm3": 3.5e+20, "valence_top_at": "near k = (0.25, 0, −0.4)", "distance_to_the_next_valence_band_eV": 0.0}, "structure": {"cell": {"a": 6.612, "b": 3.814, "c": 9.873, "beta": 97.88}, "sites": [["Sn", "2a", 0, 0, 0], ["N", "4i", 0.0544, 0, 0.463], ["Se", "4i", 0.3662, 0, 0.1611]], "relaxed_in": "r²SCAN+rVV10", "starting_structure": "a calculated one from the Alexandria database"}, "ground_state": {"method": "r²SCAN+rVV10", "program": "dft", "energy_above_hull_meV_per_atom": 16, "magnetic_order": "none"}, "notes_on_the_results": {"notes": ["Holes, whose edge lies at a point near k = (0.25, 0, −0.4): 0.42 mₑ along b, 0.44 along a and 950 normal to the ab plane, with a harmonic mean of 0.64. Within the layers the mass runs from 0.42 mₑ along b to 0.44 along a, with a harmonic mean of 0.43. Their density-of-states mass, with all bands and valleys, is 5.83 mₑ. At the edge's own wavevector, the next band lies 0.79 eV lower. Among the states within 0.1 eV of the edge, that vertical distance falls to zero.", "The interpolation failed our checks on a uniform k-mesh of 484 points, so these masses are from one of 1,125, with any finer points near the band edges.", "The remaining notes are on the crystal's structure and ground state.", "At its size, the gap in r²SCAN+rVV10 is typically 20 to 40% too narrow, by our tests, and can be under half the real one."]}, "run_times": {"this_property": ["r²SCAN+rVV10 single point with band energies, 3 runs (5 atoms, 72 k-points): from 6 s (bands at 1 k-point) to 12 s (bands at 138 k-points) on 4 vCPUs (AMD EPYC), summing to 25 s.", "r²SCAN+rVV10 single point with band energies, 9 runs (5 atoms, 72 k-points): from 6 s (bands at 287 k-points) to 11 s (bands at 778 k-points) on 16 vCPUs (AMD EPYC), summing to 69 s.", "BoltzTraP2, band interpolation and Boltzmann transport (5 atoms, 3 bands, 656 irreducible k-points): 12 s on 4 vCPUs (Intel Xeon).", "BoltzTraP2, band interpolation and Boltzmann transport (5 atoms, 3 bands, 1,810 irreducible k-points): 44 s on 32 vCPUs (AMD EPYC).", "Together these used 44 vCPU-minutes."]}}